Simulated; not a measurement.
{"material": "amorphous SiO₂/largely crystalline HfO₂ with an oxide layer of 75% Be and 25% Ce", "family": "dipole layers between amorphous silica and largely crystalline hafnia", "design": {"dopant": "Be", "codopant": "Ce", "share": 25}, "added_cations_1e14_per_cm2": {"Be": 5.44, "Ce": 1.81}, "method": "Learned potentials made this structure. NEP89 quenched the two films, and PET-MAD relaxed them, and then, with every mass set to 25 u, melted the middle of the stack at 5000 K, held it at 3200 K for 4.5 ps, cooled it to 1400 K in 9 ps and then to 100 K, and relaxed it. r²SCAN at 500 eV (PAW, Γ point, dipole correction) then relaxed it for up to 12 steps, towards 0.12 eV/Å. Atoms tagged 0 stayed where the potentials put them, and those tagged 2 moved as one body. The undoped stacks' and crystalline oxides' values were calculated beforehand in the DFT code, with the same PAW files. A threshold shift is the vacuum step of a blank, which is the same stack with a layer of HfO₂, less this stack's.", "check_against_measurements": "This method missed its check: for six elements, differences between mean shifts were 0.32 V off, where 0.25 was allowed and predicting no change gives 0.44. That supports a large change's direction, and not its size. The other quantities are unchecked. No measured shift was compared for Be. No measured shift was compared for Ce.", "limits": "There is no silicon channel, gate metal or fixed charge, and the layer was put at the interface by hand. The potentials have no explicit long-range electrostatics. PET-MAD's energies favour large dipoles more than r²SCAN's do, so it probably exaggerates differences between layers. The slab's free faces can set its gap. The melt's height is fixed by an assumed volume for each oxide, which the added thickness mostly repeats.", "note": "This is one small glass. Its step scatters from glass to glass by 0.6 to 1.2 V, depending on the layer, so only the mean of many is a prediction. A state's shares are as the DFT code divides it among the atoms, and another division would give other shares.", "zero_of_the_shifts": "The blank only adds HfO₂ to HfO₂, which should shift nothing, yet its vacuum step lies 0.26 ± 0.05 V from that of the stack with no layer, for an unknown cause. So the zero of these shifts is unsure by about that much, and those from the blank were mostly more negative than the measured ones. This layer's mean shift is negative from the blank and positive from the stack with no layer, so the calculation doesn't show which way it moves a threshold.", "threshold_shift_of_all_cells_V": {"mean": -0.1, "standard_error": 0.067, "cells": 124, "mean_from_the_stack_with_no_layer": 0.153}, "r2SCAN": {"vacuum_step_hafnia_less_silica_eV": -1.959, "slab_gap_eV": 1.502, "highest_filled_state_shares": {"O": 0.94, "Si": 0.02, "Hf": 0.0, "Be": 0.04, "Ce": 0.0}, "lowest_empty_state_shares": {"O": 0.03, "Si": 0.0, "Hf": 0.0, "Be": 0.0, "Ce": 0.96}, "threshold_shift_V": 0.729, "largest_force_left_eV_per_angstrom": 0.075, "dopants": {"Be": {"effective_coordination_number": 3.33, "oxygen_bond_angstrom": 1.596, "share_of_its_oxygens_on_Si": 0.56, "share_of_its_oxygens_on_Hf": 0.44}, "Ce": {"effective_coordination_number": 4.45, "oxygen_bond_angstrom": 2.205, "share_of_its_oxygens_on_Si": 0.18, "share_of_its_oxygens_on_Hf": 0.73}}, "Si_O_Si_bridges": 43, "oxygens_on_one_Si": 10, "O_O_bonds": 0}, "structure_from_the_learned_potentials": {"cell_angstrom": [10.5, 10.5, 28.0], "elements": "O Si O O Si Si O O O O O Si O Si O Si O O Si O O O O Si Si O Si O Si O Si O O O Si Si O O Si O O O Si O Si O Si Si Si O O O Si Si O O O Si O O O O O O O Si O O O O O O O O O Hf Hf O O O O O O O O Hf O O O O O O O Hf O O O O O O Hf Hf O O O O Hf O Hf Hf O O O Hf Hf O O O O Hf O O O Hf O Hf O O O Hf Hf Hf O Hf O Hf O Hf Hf Hf Hf O O Hf Be Ce Ce O O O O Be Be Be O O Be O O Be O O", "tags": "100000110010011000101101101111001010101110010001001100001110001000001010212211122222122112221212211112211111122111121221112122222222221111221111111111111111111111", "positions_angstrom": [[8.343, 9.511, 9.68], [5.124, 1.172, 6.286], [5.323, 3.706, 8.624], [8.865, 1.651, 5.988], [7.66, 2.62, 6.507], [10.136, 1.412, 6.958], [7.622, 1.438, 12.6], [3.693, 0.456, 10.461], [8.237, 4.099, 6.255], [4.528, 6.225, 8.63], [10.472, 8.876, 12.249], [8.641, 9.618, 8.115], [7.549, 8.554, 5.264], [3.459, 1.024, 11.944], [3.084, 2.58, 11.995], [0.167, 6.698, 8.65], [8.772, 8.165, 7.413], [3.753, 8.69, 9.09], [2.873, 9.983, 9.444], [9.89, 0.076, 7.837], [1.641, 4.602, 12.196], [4.931, 1.078, 12.678], [0.75, 8.021, 7.853], [9.711, 7.535, 11.573], [1.55, 9.238, 11.903], [2.434, 0.303, 8.149], [7.241, 8.791, 10.62], [8.125, 7.934, 11.664], [2.29, 3.64, 11.033], [3.305, 4.406, 10.046], [5.025, 7.752, 8.674], [9.002, 6.321, 5.445], [6.143, 1.836, 10.38], [10.246, 2.674, 7.987], [9.124, 4.444, 14.287], [6.013, 2.256, 8.82], [9.048, 3.788, 12.744], [3.163, 4.462, 7.226], [10.205, 2.97, 9.674], [2.257, 0.119, 12.693], [6.395, 9.889, 11.425], [3.552, 1.296, 5.905], [1.809, 5.321, 6.924], [2.477, 8.062, 12.397], [9.44, 5.14, 6.473], [1.423, 5.681, 8.477], [2.34, 0.419, 6.539], [1.711, 4.899, 13.804], [8.935, 7.883, 5.805], [7.305, 10.165, 7.391], [1.584, 9.56, 10.327], [8.293, 5.825, 14.645], [4.047, 4.688, 8.618], [1.264, 8.144, 6.304], [5.156, 1.198, 7.923], [0.493, 4.634, 6.204], [6.213, 7.89, 9.765], [6.342, 0.968, 11.761], [9.874, 4.468, 10.19], [9.471, 5.82, 7.951], [0.996, 1.225, 6.134], [10.416, 8.448, 5.4], [9.921, 6.18, 12.352], [2.024, 6.709, 6.058], [6.22, 2.295, 5.795], [6.49, 9.203, 6.343], [7.465, 2.416, 8.111], [5.609, 8.139, 7.198], [10.234, 7.329, 10.055], [2.268, 9.375, 6.017], [1.285, 2.761, 10.142], [5.518, 10.246, 5.608], [4.413, 4.886, 22.686], [8.259, 10.281, 16.853], [6.897, 10.135, 20.919], [8.372, 3.136, 22.305], [9.544, 6.668, 18.55], [5.483, 8.275, 19.089], [3.135, 3.127, 17.121], [1.647, 3.132, 20.92], [4.415, 8.384, 22.683], [6.894, 3.136, 20.923], [9.62, 3.144, 20.718], [4.415, 1.385, 22.683], [5.963, 3.191, 17.174], [5.782, 4.886, 21.213], [4.373, 10.137, 20.726], [2.196, 8.89, 14.945], [8.351, 3.553, 15.429], [1.648, 6.632, 20.922], [1.973, 1.38, 22.733], [9.667, 1.388, 22.672], [8.311, 1.574, 18.545], [0.534, 4.883, 21.205], [0.594, 10.189, 17.11], [7.227, 8.387, 22.734], [1.972, 4.88, 22.735], [0.3, 1.36, 19.065], [3.018, 4.909, 19.011], [5.52, 1.396, 19.026], [1.694, 1.478, 17.166], [0.537, 8.381, 21.203], [4.369, 6.638, 20.727], [5.523, 4.932, 19.097], [8.27, 8.462, 18.731], [0.614, 6.484, 17.188], [6.741, 1.241, 17.279], [2.983, 0.978, 18.533], [6.955, 8.378, 17.204], [0.538, 1.382, 21.202], [7.228, 1.384, 22.733], [3.046, 8.405, 17.979], [5.614, 10.014, 17.196], [9.56, 10.169, 18.551], [4.476, 3.259, 18.652], [1.973, 8.384, 22.733], [0.241, 0.291, 14.441], [6.896, 6.635, 20.923], [1.65, 10.133, 20.917], [1.759, 4.797, 17.516], [0.493, 3.154, 17.161], [5.836, 6.664, 17.055], [9.666, 4.888, 22.679], [9.544, 3.161, 18.631], [9.668, 8.384, 22.674], [8.373, 6.634, 22.307], [4.368, 3.141, 20.728], [9.62, 6.636, 20.718], [7.226, 4.885, 22.736], [3.118, 3.131, 22.312], [8.374, 10.134, 22.304], [5.785, 1.385, 21.212], [9.623, 10.136, 20.718], [3.12, 10.132, 22.309], [0.248, 8.378, 18.957], [7.103, 4.976, 16.388], [10.058, 8.166, 15.427], [4.338, 6.555, 18.453], [3.119, 6.631, 22.312], [5.786, 8.386, 21.211], [4.215, 9.933, 18.644], [3.265, 5.945, 16.7], [0.26, 4.908, 19.105], [1.304, 8.339, 16.672], [8.685, 2.389, 11.953], [8.989, 9.928, 14.583], [4.525, 2.598, 15.06], [0.254, 4.685, 14.514], [2.521, 6.271, 14.24], [2.634, 1.04, 15.428], [8.343, 6.751, 16.891], [1.853, 10.493, 14.51], [2.448, 7.768, 13.873], [3.706, 5.394, 15.262], [8.306, 4.638, 18.123], [5.218, 4.725, 15.184], [8.724, 7.211, 15.373], [6.13, 1.387, 15.345], [9.292, 2.018, 10.602], [9.711, 4.827, 11.657], [2.778, 3.988, 14.646], [7.54, 8.414, 15.175]]}, "structure_after_r2SCAN": {"cell_angstrom": [10.5, 10.5, 28.0], "elements": "O Si O O Si Si O O O O O Si O Si O Si O O Si O O O O Si Si O Si O Si O Si O O O Si Si O O Si O O O Si O Si O Si Si Si O O O Si Si O O O Si O O O O O O O Si O O O O O O O O O Hf Hf O O O O O O O O Hf O O O O O O O Hf O O O O O O Hf Hf O O O O Hf O Hf Hf O O O Hf Hf O O O O Hf O O O Hf O Hf O O O Hf Hf Hf O Hf O Hf O Hf Hf Hf Hf O O Hf Be Ce Ce O O O O Be Be Be O O Be O O Be O O", "tags": "100000110010011000101101101111001010101110010001001100001110001000001010212211122222122112221212211112211111122111121221112122222222221111221111111111111111111111", "positions_angstrom": [[8.364, 9.475, 9.683], [5.124, 1.172, 6.286], [5.323, 3.706, 8.624], [8.865, 1.651, 5.988], [7.66, 2.62, 6.507], [10.136, 1.412, 6.958], [7.637, 1.421, 12.524], [3.723, 0.412, 10.406], [8.237, 4.099, 6.255], [4.528, 6.225, 8.63], [10.531, 8.75, 12.231], [8.641, 9.618, 8.115], [7.549, 8.554, 5.264], [3.489, 0.923, 11.891], [3.108, 2.473, 11.954], [0.167, 6.698, 8.65], [8.772, 8.165, 7.413], [3.753, 8.69, 9.09], [2.861, 9.964, 9.414], [9.89, 0.076, 7.837], [1.602, 4.432, 12.128], [4.958, 0.984, 12.628], [0.75, 8.021, 7.853], [9.723, 7.426, 11.564], [1.595, 9.104, 11.8], [2.434, 0.303, 8.149], [7.27, 8.733, 10.605], [8.154, 7.871, 11.657], [2.311, 3.515, 10.97], [3.301, 4.359, 10.033], [5.025, 7.752, 8.674], [9.002, 6.321, 5.445], [6.132, 1.802, 10.364], [10.246, 2.674, 7.987], [9.268, 4.126, 14.217], [6.013, 2.256, 8.82], [9.231, 3.578, 12.66], [3.163, 4.462, 7.226], [10.244, 2.886, 9.648], [2.345, -0.062, 12.609], [6.428, 9.826, 11.419], [3.552, 1.296, 5.905], [1.809, 5.321, 6.924], [2.522, 7.886, 12.166], [9.44, 5.14, 6.473], [1.423, 5.681, 8.477], [2.34, 0.419, 6.539], [1.793, 4.71, 13.724], [8.935, 7.883, 5.805], [7.305, 10.165, 7.391], [1.552, 9.544, 10.262], [8.36, 5.46, 14.506], [4.047, 4.688, 8.618], [1.264, 8.144, 6.304], [5.156, 1.198, 7.923], [0.493, 4.634, 6.204], [6.226, 7.854, 9.757], [6.374, 0.908, 11.711], [9.944, 4.381, 10.174], [9.471, 5.82, 7.951], [0.996, 1.225, 6.134], [10.416, 8.448, 5.4], [9.954, 6.077, 12.333], [2.024, 6.709, 6.058], [6.22, 2.295, 5.795], [6.49, 9.203, 6.343], [7.465, 2.416, 8.111], [5.609, 8.139, 7.198], [10.241, 7.296, 10.055], [2.268, 9.375, 6.017], [1.327, 2.624, 10.08], [5.518, 10.246, 5.608], [4.672, 4.501, 22.4], [8.482, 9.906, 16.614], [7.157, 9.75, 20.632], [8.632, 2.75, 22.019], [9.78, 6.275, 18.291], [5.742, 7.912, 18.814], [3.371, 2.756, 16.874], [1.907, 2.747, 20.634], [4.674, 7.999, 22.397], [7.154, 2.751, 20.637], [9.879, 2.759, 20.432], [4.675, 1.0, 22.397], [6.187, 2.837, 16.928], [6.042, 4.501, 20.927], [4.632, 9.752, 20.44], [2.38, 8.642, 14.74], [8.559, 3.192, 15.351], [1.907, 6.247, 20.636], [2.232, 0.995, 22.447], [9.927, 1.002, 22.386], [8.564, 1.221, 18.252], [0.793, 4.498, 20.919], [0.858, 9.8, 16.889], [7.486, 8.001, 22.448], [2.231, 4.495, 22.449], [0.553, 1.002, 18.79], [3.269, 4.538, 18.725], [5.776, 1.018, 18.748], [1.905, 1.112, 16.928], [0.796, 7.996, 20.916], [4.628, 6.252, 20.441], [5.782, 4.571, 18.8], [8.533, 8.11, 18.495], [0.83, 6.095, 16.931], [6.97, 0.88, 17.004], [3.245, 0.618, 18.254], [7.192, 8.032, 16.978], [0.797, 0.996, 20.916], [7.487, 0.999, 22.447], [3.296, 8.048, 17.737], [5.851, 9.652, 16.925], [9.808, 9.795, 18.283], [4.712, 2.895, 18.386], [2.232, 7.998, 22.447], [0.424, 0.068, 14.366], [7.156, 6.25, 20.637], [1.909, 9.748, 20.631], [1.993, 4.422, 17.224], [0.723, 2.781, 16.877], [6.042, 6.323, 16.794], [9.925, 4.502, 22.393], [9.78, 2.804, 18.345], [9.927, 7.999, 22.388], [8.633, 6.248, 22.02], [4.627, 2.756, 20.442], [9.879, 6.251, 20.432], [7.485, 4.5, 22.45], [3.377, 2.746, 22.026], [8.633, 9.749, 22.017], [6.044, 1.0, 20.925], [9.882, 9.751, 20.432], [3.379, 9.746, 22.023], [0.517, 7.991, 18.67], [7.265, 4.648, 16.253], [10.261, 7.784, 15.215], [4.558, 6.206, 18.191], [3.379, 6.246, 22.026], [6.045, 8.001, 20.925], [4.465, 9.576, 18.373], [3.462, 5.669, 16.463], [0.536, 4.51, 18.827], [1.554, 7.939, 16.457], [8.752, 2.262, 11.865], [9.235, 9.544, 14.388], [4.698, 2.31, 14.854], [0.364, 4.48, 14.469], [2.621, 6.082, 14.045], [2.874, 0.758, 15.195], [8.548, 6.396, 16.689], [2.03, 10.222, 14.344], [2.583, 7.556, 13.636], [3.885, 5.085, 15.056], [8.545, 4.322, 17.963], [5.37, 4.398, 14.976], [8.888, 6.863, 15.166], [6.283, 1.047, 15.114], [9.328, 1.894, 10.518], [9.853, 4.703, 11.644], [2.868, 3.808, 14.563], [7.746, 8.044, 14.956]]}, "run_times": ["melt and quench of 2 cells with the learned potential PET-MAD, 64 runs (162 atoms): 1,854 to 4,591 s each on 4 vCPUs (AMD EPYC, Intel Xeon).", "r²SCAN relaxation, 128 runs (162 atoms): 320 to 6,192 s each on 16 vCPUs (AMD EPYC, Intel Xeon).", "HSE06 single point, 4 runs (162 atoms): 455 to 1,738 s each on 16 vCPUs (AMD EPYC, Intel Xeon)."]}